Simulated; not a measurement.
{"formula": "Cs2YbF5", "space_group": "C2/m", "property": "electric field gradients and quadrupole couplings", "method": {"name": "r²SCAN", "program": "dft", "known_error": "In our tests on 74 crystals, none a known magnet or with a U, 83 quadrupole couplings lay typically 10% from the measured ones, but small ones can be far off, and in four salts with nearly degenerate d orbitals Fe's Mössbauer splittings were mostly 1.6 to 3 times too large."}, "notes": ["The gradients are for atoms at rest. Vzz is the tensor's principal value of largest size. A coupling is the size of eQVzz/h, for the isotope's tabulated quadrupole moment Q (Stone, IAEA, INDC(NDS)-0833, 2021). A site's number counts its element's sites in the structure's order.", "Spin–orbit coupling is left out, which can move the gradients at and beside Yb. In our tests it moved some heavy elements' by next to nothing, and Bi's in Bi₂Se₃ by over half.", "The gradients are those of the magnetic state, whose order, uneven filling of the orbitals or slight distortion can give a site a gradient or an asymmetry that the structure's symmetry forbids. Where it makes a site's atoms differ, the largest is given. An NQR line leaves out the hyperfine field of that order, which would split it.", "The remaining notes are on the crystal's structure and ground state.", "r²SCAN binds trivalent Yb too weakly, by about 0.6 eV for each Yb atom beyond its usual error, and divalent YbCl₂ by 0.4, in our tests against measurement. It also puts Yb's filled 4f levels too high, which narrows the gap of a compound of divalent Yb or closes it.", "Beside the open 4f shell of trivalent Ce, Eu or Yb, the gap in r²SCAN usually opens at the 4f levels, and was 4 to 8 times too narrow in our tests on five oxides.", "With spin–orbit coupling a gap in r²SCAN is usually too narrow, so it needn't be nearer the real one than the gap without.", "r²SCAN can choose the wrong magnetic order, or give one to a crystal that really has none."], "caution": "The crystal's structure or ground state is in some doubt; see the notes after the results.", "values": {"sites": {"Cs1": {"Vzz_1e21_V_per_m2": -3.6, "asymmetry": 0.23, "Vzz_axis": "at 50° to its shortest bond (to F)", "isotope": "133Cs", "quadrupole_coupling_size_MHz": 0.299, "highest_NQR_line_MHz": 0.064}, "Cs2": {"Vzz_1e21_V_per_m2": -4.48, "asymmetry": 0.3, "Vzz_axis": "towards a neighbouring F", "isotope": "133Cs", "quadrupole_coupling_size_MHz": 0.372, "highest_NQR_line_MHz": 0.079}, "Yb": {"Vzz_1e21_V_per_m2": null}, "F1": {"Vzz_1e21_V_per_m2": 3.77, "asymmetry": 0.43}, "F2": {"Vzz_1e21_V_per_m2": 1.46, "asymmetry": 0.23}, "F3": {"Vzz_1e21_V_per_m2": 1.71, "asymmetry": 0.47}, "F4": {"Vzz_1e21_V_per_m2": 1.57, "asymmetry": 0.48}}}, "structure": {"cell": {"a": 14.819, "b": 6.385, "c": 8.15, "beta": 120.06}, "sites": [["Cs", "4i", 0.0211, 0, 0.7553], ["Cs", "4i", 0.3312, 0, 0.7216], ["Yb", "4i", 0.3155, 0, 0.2176], ["F", "4e", 0.25, 0.25, 0], ["F", "4i", 0.1666, 0, 0.2001], ["F", "4i", 0.4399, 0, 0.1599], ["F", "8j", 0.1328, 0.2591, 0.5797]], "relaxed_in": "r²SCAN", "starting_structure": "a guess, made by putting other elements into another crystal's structure, and relaxing or resizing it with learned potentials"}, "ground_state": {"method": "r²SCAN", "program": "dft", "energy_above_hull_meV_per_atom": 0, "magnetic_order": "ferromagnetic", "kind_of_order_is_decided_in_this_method": false}, "notes_on_the_results": {"notes": ["In 10²¹ V/m², Vzz comes out as +4.75 (asymmetry 0.73) at Yb. That isn't given as a value, since the f shell may be partly filled, and this calculation can't be relied on for which of its orbitals are filled.", "The remaining notes are on the crystal's structure and ground state.", "The magnetic order is undecided, since the lowest states are too close to rank with confidence.", "The gap depends on the order: in r²SCAN and on the same k-points, another state, with opposed spins and no net moment, has a gap that is 0.08 eV wider."]}, "run_times": {"this_property": ["r²SCAN single point with electric field gradients (16 atoms, 120 k-points, spin-polarised): 2.1 min on 16 vCPUs (AMD EPYC)."]}}